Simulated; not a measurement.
{"material": "amorphous Ta₀.₇Al₀.₃O₂.₂ on Si", "family": "amorphous insulators on silicon, germanium and other cubic channels", "design": {"channel": "Si", "host": "Ta", "guest": "Al", "share": 0.3, "nitrogen": 0}, "what": "one periodic stack of amorphous Ta₀.₇Al₀.₃O₂.₂ and Si(001), with two interfaces", "formula": "Al11Ta25O95Si88", "method": "A stack is periodic, with two abrupt interfaces on Si(001), and has no native oxide, interlayer, hydrogen or fixed charge. The insulator has just enough extra anions to take the electrons of the faces' cut bonds. The insulator was melted and quenched between the faces by the learned potential PET-MAD, with every mass set to 25 u, under restraints that keep the channel whole, its back bonds free of anions, the anions apart and the film unpolarised. Then r²SCAN relaxed it for up to about eight steps at one k-point, with the channel's inner planes held, and lined up the two sides by the potentials at their atoms. The insulator's edges are medians over 6 cells of the glass alone, which PET-MAD quenched and r²SCAN relaxed. They are from PBE0 with 1/ε∞ of exact exchange, in one snapshot of PET-MAD's zero-point and 300 K vibrations. The channel's edges are HSE06's at r²SCAN's lattice, with the valence edge raised as spin–orbit coupling raises r²SCAN's. The code is our DFT code, but for the channel's lattice and spin–orbit shift and the glass's ε∞, which are VASP's.", "check_against_measurements": {"summary": "This method failed its check, against internal photoemission from one group on 12 channels and photoemission from seven groups on silicon. Between channels, a change in the insulator's conduction edge over the channel's valence edge was 0.68 eV off (root mean square), where 0.5 was allowed and predicting no change gives 0.70. A change of insulator was 0.69 eV off for electrons, against 0.64, and 0.87 for holes, against 0.92. Without silica, both were about twice as far off as predicting no change. Against internal photoemission, the conduction edges of insulators other than silica lay 0.5 eV too low on silicon, on average, and 0.5 eV too high on germanium. Barriers for holes were 0.7 eV too high on average, and Al₂O₃'s and HfO₂'s on silicon 0.9 to 2.3 eV too high. Nine of the alloy channels weren't compared, SiGe among them. The channel's gap, which the barrier for electrons subtracts, is unchecked, as are the density, the permittivity and the bonds.", "properties": {}}, "caveats": ["The potential feels no long-range field, and it sets where the ions near the interface end up, and so the interface's dipole. Melting eight pairs again in r²SCAN moved their mean barriers by up to 0.7 eV, and the standard errors leave that out.", "A stack has a gap if r²SCAN gives it over 0.3 eV at its one k-point. The others are averaged in, and the mean is unsound if they are the majority.", "By our own rule, a cell is partly crystallised if its cations' strongest Bragg peak is over half a perfect crystal's. Glassy ones have 0.15 to 0.4 of it, and some lie between.", "The hybrid's gaps of these glasses can miss those of real films by about 2 eV either way. Silica's is 9.9 eV against a measured 8.9 (Afanas'ev and Stesmans, 2000)."], "against_photoemission": "This very pair wasn't compared. In the check's Ta₂O₅ on Si, the barrier for holes is 0.53 eV above one group's measured value. This design may miss by another amount.", "this_stack": {"electron_barrier_ev": 0.587, "hole_barrier_ev": 4.383, "r2scan_gap_at_one_k_point_ev": 0.745}, "mean_of_all_stacks": {"electron_barrier_ev": 0.531, "hole_barrier_ev": 4.439, "percent_with_a_gap": 70.0}, "partly_crystallised": false, "strongest_bragg_peak_of_the_cations": 0.278, "mean_atom_of_the_channel_faces": {"bonds_to_insulator_anions": 2.0, "bonds_to_insulator_cations": 0.0, "bonds_along_the_face": 0.0, "share_with_under_four_bonds": 0.0}, "largest_force_left_ev_angstrom": 0.262, "quench_ps": 13.8, "structure_from_learned_potential": {"lattice_angstrom": [[10.88, 0.0, 0.0], [0.0, 10.88, 0.0], [0.0, 0.0, 31.842]], "sites_fractional": [["Si", 0.0042, 0.0224, 0.4284], ["Si", 0.308, 0.2851, 0.4299], ["Si", 0.9706, 0.4799, 0.4256], ["Si", 0.2731, 0.7621, 0.4251], ["Si", 0.4681, 0.9781, 0.4199], ["Si", 0.7816, 0.2576, 0.4293], ["Si", 0.4991, 0.5, 0.4169], ["Si", 0.6855, 0.7142, 0.4396], ["Si", 0.1324, 0.3743, 0.3891], ["Si", 0.3722, 0.1308, 0.3809], ["Si", 0.1197, 0.8757, 0.3886], ["Si", 0.374, 0.6293, 0.3782], ["Si", 0.6333, 0.3642, 0.3849], ["Si", 0.8801, 0.1277, 0.3808], ["Si", 0.623, 0.8669, 0.3873], ["Si", 0.8548, 0.6281, 0.3904], ["Si", 0.0081, 0.254, 0.3418], ["Si", 0.2425, 0.9986, 0.3423], ["Si", 0.9925, 0.7487, 0.3458], ["Si", 0.2452, 0.498, 0.3414], ["Si", 0.5042, 0.2497, 0.3405], ["Si", 0.7485, 0.9969, 0.3433], ["Si", 0.5037, 0.7535, 0.3397], ["Si", 0.7487, 0.4998, 0.3425], ["Si", 0.125, 0.125, 0.299], ["Si", 0.375, 0.375, 0.299], ["Si", 0.125, 0.625, 0.299], ["Si", 0.375, 0.875, 0.299], ["Si", 0.625, 0.125, 0.299], ["Si", 0.875, 0.375, 0.299], ["Si", 0.625, 0.625, 0.299], ["Si", 0.875, 0.875, 0.299], ["Si", 0.0, 0.0, 0.2563], ["Si", 0.25, 0.25, 0.2563], ["Si", 0.0, 0.5, 0.2563], ["Si", 0.25, 0.75, 0.2563], ["Si", 0.5, 0.0, 0.2563], ["Si", 0.75, 0.25, 0.2563], ["Si", 0.5, 0.5, 0.2563], ["Si", 0.75, 0.75, 0.2563], ["Si", 0.125, 0.375, 0.2135], ["Si", 0.375, 0.125, 0.2135], ["Si", 0.125, 0.875, 0.2135], ["Si", 0.375, 0.625, 0.2135], ["Si", 0.625, 0.375, 0.2135], ["Si", 0.875, 0.125, 0.2135], ["Si", 0.625, 0.875, 0.2135], ["Si", 0.875, 0.625, 0.2135], ["Si", 0.0, 0.25, 0.1708], ["Si", 0.25, 0.0, 0.1708], ["Si", 0.0, 0.75, 0.1708], ["Si", 0.25, 0.5, 0.1708], ["Si", 0.5, 0.25, 0.1708], ["Si", 0.75, 0.0, 0.1708], ["Si", 0.5, 0.75, 0.1708], ["Si", 0.75, 0.5, 0.1708], ["Si", 0.125, 0.125, 0.1281], ["Si", 0.375, 0.375, 0.1281], ["Si", 0.125, 0.625, 0.1281], ["Si", 0.375, 0.875, 0.1281], ["Si", 0.625, 0.125, 0.1281], ["Si", 0.875, 0.375, 0.1281], ["Si", 0.625, 0.625, 0.1281], ["Si", 0.875, 0.875, 0.1281], ["Si", 0.0038, 0.9992, 0.0839], ["Si", 0.2541, 0.2453, 0.0827], ["Si", 0.0018, 0.4985, 0.0856], ["Si", 0.2493, 0.7525, 0.0871], ["Si", 0.5002, 0.0009, 0.0839], ["Si", 0.7505, 0.2501, 0.0851], ["Si", 0.5012, 0.4969, 0.0855], ["Si", 0.7525, 0.7506, 0.0856], ["Si", 0.129, 0.3752, 0.0422], ["Si", 0.3745, 0.1177, 0.0365], ["Si", 0.1363, 0.8781, 0.0413], ["Si", 0.3736, 0.6254, 0.0469], ["Si", 0.6266, 0.3766, 0.0414], ["Si", 0.8792, 0.1267, 0.0425], ["Si", 0.6352, 0.8786, 0.0429], ["Si", 0.879, 0.6287, 0.0435], ["Si", 0.9771, 0.2789, 0.0012], ["Si", 0.28, 0.9612, 0.99], ["Si", 0.0308, 0.7296, 0.0032], ["Si", 0.235, 0.5231, 0.0023], ["Si", 0.532, 0.2218, 0.0003], ["Si", 0.748, 0.0146, 0.9977], ["Si", 0.4893, 0.762, 0.0071], ["Si", 0.7708, 0.4907, 0.0006], ["O", 0.3221, 0.0175, 0.755], ["O", 0.3335, 0.2377, 0.8076], ["O", 0.986, 0.0559, 0.9038], ["Ta", 0.1694, 0.1176, 0.6157], ["O", 0.5374, 0.1273, 0.7808], ["Al", 0.8984, 0.0724, 0.7259], ["Ta", 0.598, 0.2014, 0.9086], ["O", 0.0234, 0.7441, 0.6397], ["O", 0.2288, 0.0291, 0.5126], ["O", 0.5612, 0.6739, 0.5491], ["O", 0.0279, 0.5519, 0.4658], ["Al", 0.9958, 0.3597, 0.6455], ["O", 0.0921, 0.8456, 0.7213], ["Al", 0.5127, 0.4615, 0.7213], ["O", 0.3281, 0.5447, 0.5295], ["O", 0.2385, 0.9687, 0.9421], ["O", 0.1861, 0.525, 0.7583], ["Ta", 0.3936, 0.068, 0.5088], ["Al", 0.6485, 0.9087, 0.878], ["O", 0.4472, 0.1634, 0.5535], ["O", 0.5148, 0.6251, 0.7112], ["O", 0.3353, 0.1639, 0.6352], ["O", 0.4513, 0.8166, 0.6555], ["O", 0.121, 0.8739, 0.8787], ["O", 0.49, 0.4081, 0.7712], ["Ta", 0.1845, 0.1408, 0.7719], ["O", 0.9172, 0.4159, 0.9015], ["O", 0.1276, 0.3146, 0.7727], ["O", 0.8364, 0.3402, 0.639], ["O", 0.3002, 0.474, 0.9607], ["O", 0.0925, 0.1317, 0.449], ["O", 0.0487, 0.0867, 0.7438], ["Ta", 0.7189, 0.2535, 0.6678], ["O", 0.4729, 0.9188, 0.5293], ["Al", 0.3395, 0.0798, 0.6945], ["Al", 0.8358, 0.067, 0.4993], ["O", 0.7406, 0.5941, 0.8732], ["O", 0.6715, 0.8327, 0.6995], ["O", 0.6317, 0.8736, 0.601], ["O", 0.5463, 0.3927, 0.5623], ["O", 0.7326, 0.5431, 0.9549], ["O", 0.0944, 0.6439, 0.5454], ["Ta", 0.1528, 0.7086, 0.7512], ["Ta", 0.2304, 0.2535, 0.857], ["O", 0.823, 0.1538, 0.8508], ["Ta", 0.2264, 0.3888, 0.7218], ["O", 0.7036, 0.6049, 0.7601], ["O", 0.9136, 0.9686, 0.4639], ["O", 0.263, 0.6463, 0.6196], ["Ta", 0.6156, 0.6253, 0.9173], ["O", 0.0906, 0.9649, 0.6076], ["Al", 0.027, 0.4879, 0.7812], ["O", 0.1283, 0.6227, 0.9889], ["O", 0.6982, 0.0834, 0.6508], ["O", 0.4968, 0.2676, 0.9516], ["O", 0.5776, 0.7735, 0.8906], ["O", 0.3697, 0.8735, 0.4386], ["O", 0.3692, 0.4505, 0.6946], ["O", 0.7573, 0.2461, 0.9207], ["O", 0.282, 0.2176, 0.7195], ["Ta", 0.4654, 0.5406, 0.5677], ["O", 0.488, 0.031, 0.6864], ["O", 0.1623, 0.0861, 0.826], ["O", 0.8077, 0.0312, 0.7691], ["Ta", 0.3958, 0.6629, 0.6657], ["O", 0.8176, 0.9606, 0.9564], ["O", 0.2058, 0.0088, 0.6724], ["O", 0.6399, 0.1194, 0.9865], ["Ta", 0.9393, 0.8933, 0.9135], ["O", 0.8067, 0.8782, 0.8784], ["Ta", 0.6032, 0.932, 0.658], ["O", 0.9876, 0.7936, 0.9598], ["Ta", 0.1251, 0.1921, 0.5058], ["Ta", 0.4546, 0.9669, 0.7954], ["Al", 0.2471, 0.9863, 0.886], ["O", 0.3973, 0.4065, 0.4399], ["O", 0.0077, 0.2349, 0.9536], ["O", 0.0759, 0.551, 0.8356], ["O", 0.05, 0.2099, 0.6397], ["O", 0.3386, 0.4083, 0.5987], ["O", 0.1862, 0.1965, 0.5648], ["Ta", 0.7653, 0.4421, 0.7599], ["Ta", 0.1026, 0.6308, 0.6042], ["O", 0.5027, 0.0584, 0.4619], ["O", 0.5468, 0.6863, 0.9686], ["O", 0.2946, 0.1433, 0.8936], ["O", 0.5574, 0.2905, 0.6432], ["O", 0.7117, 0.2899, 0.787], ["O", 0.0003, 0.6509, 0.7644], ["Ta", 0.1709, 0.5503, 0.5017], ["O", 0.3084, 0.2159, 0.4764], ["O", 0.2604, 0.6858, 0.7031], ["O", 0.5868, 0.5977, 0.4437], ["O", 0.2644, 0.6496, 0.8927], ["O", 0.7526, 0.1788, 0.4706], ["O", 0.1055, 0.4041, 0.6839], ["O", 0.559, 0.2505, 0.8534], ["O", 0.4931, 0.5764, 0.6253], ["O", 0.8217, 0.2053, 0.7114], ["Ta", 0.1442, 0.7056, 0.8585], ["O", 0.6889, 0.7751, 0.486], ["O", 0.8771, 0.467, 0.812], ["O", 0.8769, 0.3707, 0.4413], ["O", 0.3932, 0.8635, 0.9894], ["O", 0.1404, 0.373, 0.5037], ["O", 0.2367, 0.6749, 0.4653], ["O", 0.7371, 0.9761, 0.5306], ["Al", 0.4922, 0.2774, 0.8014], ["O", 0.5921, 0.0341, 0.9071], ["Ta", 0.4415, 0.2795, 0.6001], ["Ta", 0.0602, 0.902, 0.666], ["Al", 0.3371, 0.511, 0.91], ["O", 0.621, 0.976, 0.8279], ["O", 0.2123, 0.7547, 0.805], ["Ta", 0.901, 0.5431, 0.866], ["O", 0.0344, 0.4799, 0.6111], ["O", 0.9669, 0.1503, 0.5211], ["O", 0.8741, 0.3848, 0.9942], ["O", 0.9762, 0.7004, 0.8844], ["O", 0.918, 0.438, 0.7375], ["O", 0.3646, 0.9453, 0.8443], ["O", 0.0574, 0.2719, 0.8632], ["O", 0.6617, 0.395, 0.7086], ["Al", 0.6138, 0.729, 0.7389], ["Ta", 0.9293, 0.2244, 0.8997], ["O", 0.5153, 0.8245, 0.7705], ["Ta", 0.625, 0.8477, 0.5401], ["Ta", 0.7183, 0.1217, 0.8066], ["O", 0.2873, 0.4024, 0.8745], ["O", 0.9193, 0.9799, 0.6803], ["O", 0.4958, 0.518, 0.902]]}, "structure_after_r2scan": {"lattice_angstrom": [[10.88, 0.0, 0.0], [0.0, 10.88, 0.0], [0.0, 0.0, 31.842]], "sites_fractional": [["Si", 0.0012, 0.0157, 0.4264], ["Si", 0.3099, 0.287, 0.4277], ["Si", 0.9708, 0.4787, 0.4254], ["Si", 0.2744, 0.7627, 0.4234], ["Si", 0.4684, 0.9774, 0.4181], ["Si", 0.7831, 0.2573, 0.4293], ["Si", 0.5002, 0.5003, 0.4166], ["Si", 0.6842, 0.7141, 0.4376], ["Si", 0.1328, 0.3749, 0.3891], ["Si", 0.3733, 0.131, 0.3797], ["Si", 0.1194, 0.8725, 0.3878], ["Si", 0.3759, 0.629, 0.3778], ["Si", 0.6338, 0.3632, 0.3857], ["Si", 0.8788, 0.1271, 0.3806], ["Si", 0.6235, 0.8663, 0.3866], ["Si", 0.8548, 0.6268, 0.3906], ["Si", 0.008, 0.2538, 0.3417], ["Si", 0.242, 0.9981, 0.3419], ["Si", 0.9918, 0.7468, 0.345], ["Si", 0.2457, 0.4981, 0.3411], ["Si", 0.5057, 0.2507, 0.3401], ["Si", 0.7484, 0.997, 0.3426], ["Si", 0.5037, 0.7534, 0.339], ["Si", 0.748, 0.4988, 0.3425], ["Si", 0.125, 0.125, 0.299], ["Si", 0.375, 0.375, 0.299], ["Si", 0.125, 0.625, 0.299], ["Si", 0.375, 0.875, 0.299], ["Si", 0.625, 0.125, 0.299], ["Si", 0.875, 0.375, 0.299], ["Si", 0.625, 0.625, 0.299], ["Si", 0.875, 0.875, 0.299], ["Si", 0.0, 0.0, 0.2563], ["Si", 0.25, 0.25, 0.2563], ["Si", 0.0, 0.5, 0.2563], ["Si", 0.25, 0.75, 0.2563], ["Si", 0.5, 0.0, 0.2563], ["Si", 0.75, 0.25, 0.2563], ["Si", 0.5, 0.5, 0.2563], ["Si", 0.75, 0.75, 0.2563], ["Si", 0.125, 0.375, 0.2135], ["Si", 0.375, 0.125, 0.2135], ["Si", 0.125, 0.875, 0.2135], ["Si", 0.375, 0.625, 0.2135], ["Si", 0.625, 0.375, 0.2135], ["Si", 0.875, 0.125, 0.2135], ["Si", 0.625, 0.875, 0.2135], ["Si", 0.875, 0.625, 0.2135], ["Si", 0.0, 0.25, 0.1708], ["Si", 0.25, 0.0, 0.1708], ["Si", 0.0, 0.75, 0.1708], ["Si", 0.25, 0.5, 0.1708], ["Si", 0.5, 0.25, 0.1708], ["Si", 0.75, 0.0, 0.1708], ["Si", 0.5, 0.75, 0.1708], ["Si", 0.75, 0.5, 0.1708], ["Si", 0.125, 0.125, 0.1281], ["Si", 0.375, 0.375, 0.1281], ["Si", 0.125, 0.625, 0.1281], ["Si", 0.375, 0.875, 0.1281], ["Si", 0.625, 0.125, 0.1281], ["Si", 0.875, 0.375, 0.1281], ["Si", 0.625, 0.625, 0.1281], ["Si", 0.875, 0.875, 0.1281], ["Si", 0.0024, 0.0004, 0.0846], ["Si", 0.2519, 0.2468, 0.0834], ["Si", 0.0007, 0.4989, 0.0856], ["Si", 0.2495, 0.751, 0.0877], ["Si", 0.4992, 0.0009, 0.0848], ["Si", 0.7496, 0.2509, 0.0854], ["Si", 0.4996, 0.4976, 0.0858], ["Si", 0.7516, 0.751, 0.0861], ["Si", 0.127, 0.3751, 0.0418], ["Si", 0.3714, 0.1179, 0.0382], ["Si", 0.1342, 0.8776, 0.0432], ["Si", 0.3689, 0.6215, 0.0466], ["Si", 0.624, 0.3772, 0.0417], ["Si", 0.8779, 0.1278, 0.0425], ["Si", 0.631, 0.8767, 0.0436], ["Si", 0.8751, 0.6279, 0.0437], ["Si", 0.974, 0.2804, 0.0013], ["Si", 0.2787, 0.961, 0.9941], ["Si", 0.0288, 0.7298, 0.0058], ["Si", 0.2293, 0.523, 0.001], ["Si", 0.5263, 0.2229, 0.002], ["Si", 0.7402, 0.0174, 0.0008], ["Si", 0.4832, 0.761, 0.009], ["Si", 0.7672, 0.4895, 0.0011], ["O", 0.311, 0.988, 0.7627], ["O", 0.3327, 0.2149, 0.8072], ["O", 0.9754, 0.0555, 0.9059], ["Ta", 0.146, 0.1218, 0.6069], ["O", 0.5319, 0.1097, 0.7828], ["Al", 0.8904, 0.0682, 0.7254], ["Ta", 0.5913, 0.1947, 0.9116], ["O", 0.9902, 0.7547, 0.629], ["O", 0.2275, 0.0269, 0.5096], ["O", 0.5746, 0.6718, 0.5503], ["O", 0.0268, 0.5524, 0.4662], ["Al", 0.9647, 0.3514, 0.6458], ["O", 0.0929, 0.8306, 0.7074], ["Al", 0.4895, 0.4522, 0.7251], ["O", 0.3373, 0.5541, 0.5265], ["O", 0.2341, 0.9761, 0.9464], ["O", 0.1317, 0.5231, 0.7536], ["Ta", 0.3929, 0.0659, 0.5057], ["Al", 0.6389, 0.9006, 0.8821], ["O", 0.4478, 0.1598, 0.5512], ["O", 0.5047, 0.6113, 0.7091], ["O", 0.3117, 0.1758, 0.6288], ["O", 0.4281, 0.812, 0.6552], ["O", 0.115, 0.8761, 0.882], ["O", 0.497, 0.4005, 0.7763], ["Ta", 0.1845, 0.1121, 0.7703], ["O", 0.9072, 0.4162, 0.9016], ["O", 0.1377, 0.2932, 0.7767], ["O", 0.8058, 0.3355, 0.6388], ["O", 0.2851, 0.4733, 0.9577], ["O", 0.092, 0.1264, 0.4458], ["O", 0.0438, 0.0736, 0.7406], ["Ta", 0.6972, 0.2483, 0.6707], ["O", 0.4727, 0.9155, 0.5277], ["Al", 0.3192, 0.0998, 0.6785], ["Al", 0.838, 0.0651, 0.4984], ["O", 0.7268, 0.5995, 0.875], ["O", 0.6448, 0.8274, 0.7003], ["O", 0.6178, 0.876, 0.6016], ["O", 0.5488, 0.3921, 0.5621], ["O", 0.7239, 0.5401, 0.9553], ["O", 0.0998, 0.6255, 0.5468], ["Ta", 0.1336, 0.7125, 0.7493], ["Ta", 0.2113, 0.2497, 0.8512], ["O", 0.8142, 0.1424, 0.8523], ["Ta", 0.1933, 0.3716, 0.7259], ["O", 0.6746, 0.5969, 0.7624], ["O", 0.9136, 0.965, 0.4635], ["O", 0.226, 0.6381, 0.6321], ["Ta", 0.5996, 0.6193, 0.9193], ["O", 0.0663, 0.97, 0.5993], ["Al", 0.9758, 0.5261, 0.7788], ["O", 0.1241, 0.6251, 0.9886], ["O", 0.6795, 0.0779, 0.6548], ["O", 0.4879, 0.2651, 0.953], ["O", 0.5608, 0.7692, 0.8939], ["O", 0.3687, 0.8753, 0.4383], ["O", 0.3414, 0.4386, 0.7028], ["O", 0.7515, 0.244, 0.9215], ["O", 0.2705, 0.2031, 0.7178], ["Ta", 0.4685, 0.543, 0.5647], ["O", 0.4588, 0.0291, 0.6807], ["O", 0.1421, 0.0794, 0.8241], ["O", 0.804, 0.0225, 0.769], ["Ta", 0.3788, 0.659, 0.6673], ["O", 0.8066, 0.9615, 0.9587], ["O", 0.1821, 0.0196, 0.6633], ["O", 0.6346, 0.1219, 0.9868], ["Ta", 0.9264, 0.8955, 0.9182], ["O", 0.7965, 0.869, 0.8823], ["Ta", 0.5827, 0.9276, 0.6576], ["O", 0.9831, 0.7999, 0.9635], ["Ta", 0.1259, 0.1896, 0.5008], ["Ta", 0.4458, 0.9537, 0.8004], ["Al", 0.2424, 0.9848, 0.8914], ["O", 0.3967, 0.4084, 0.4403], ["O", 0.0065, 0.2386, 0.9531], ["O", 0.0429, 0.5701, 0.8313], ["O", 0.0205, 0.2142, 0.6259], ["O", 0.332, 0.4111, 0.5927], ["O", 0.1932, 0.2027, 0.5588], ["Ta", 0.7321, 0.434, 0.7646], ["Ta", 0.0787, 0.6256, 0.605], ["O", 0.5061, 0.0554, 0.4607], ["O", 0.5366, 0.6782, 0.9709], ["O", 0.2665, 0.1465, 0.8917], ["O", 0.537, 0.2815, 0.6423], ["O", 0.6991, 0.2738, 0.7899], ["O", 0.9683, 0.679, 0.7592], ["Ta", 0.1733, 0.5481, 0.4989], ["O", 0.3113, 0.212, 0.4737], ["O", 0.2734, 0.6798, 0.7151], ["O", 0.5864, 0.5973, 0.4443], ["O", 0.2517, 0.6421, 0.8878], ["O", 0.7546, 0.1786, 0.471], ["O", 0.0726, 0.3644, 0.687], ["O", 0.5505, 0.2381, 0.8563], ["O", 0.4676, 0.5809, 0.6229], ["O", 0.8154, 0.2026, 0.7107], ["Ta", 0.1279, 0.7132, 0.8591], ["O", 0.6826, 0.78, 0.4842], ["O", 0.8453, 0.4789, 0.8134], ["O", 0.8797, 0.3689, 0.4423], ["O", 0.391, 0.8629, 0.9893], ["O", 0.148, 0.3718, 0.4992], ["O", 0.2348, 0.6772, 0.4639], ["O", 0.7403, 0.9754, 0.5317], ["Al", 0.4896, 0.2613, 0.8038], ["O", 0.5846, 0.0273, 0.9104], ["Ta", 0.4355, 0.2823, 0.5947], ["Ta", 0.0391, 0.9062, 0.6576], ["Al", 0.3222, 0.5035, 0.9066], ["O", 0.6171, 0.9617, 0.831], ["O", 0.1834, 0.7632, 0.8032], ["Ta", 0.8861, 0.548, 0.8687], ["O", 0.0002, 0.4844, 0.6178], ["O", 0.9707, 0.1478, 0.5198], ["O", 0.8718, 0.3861, 0.9928], ["O", 0.9698, 0.6975, 0.8896], ["O", 0.8823, 0.4441, 0.7392], ["O", 0.3582, 0.9398, 0.8506], ["O", 0.0379, 0.2704, 0.8599], ["O", 0.6359, 0.3815, 0.7108], ["Al", 0.5923, 0.7211, 0.7396], ["Ta", 0.9218, 0.2246, 0.9008], ["O", 0.5018, 0.8105, 0.7745], ["Ta", 0.6256, 0.8486, 0.5384], ["Ta", 0.7129, 0.1039, 0.8086], ["O", 0.2708, 0.3979, 0.8696], ["O", 0.9027, 0.9784, 0.6785], ["O", 0.4821, 0.5113, 0.9016]]}, "definitions": "The barrier for holes is the channel's valence edge less the insulator's, and that for electrons is the insulator's conduction edge less the channel's. By our own rule, the glass's valence edge passes over one filled level for every 20 anions, which in oxides usually puts it 0.2 to 0.7 eV under the highest, and with nitrogen can put it further. Its conduction edge passes over up to as many empty levels that are spread over fewer than ten atoms.", "run_times": ["r²SCAN and HSE06 on the channel's crystal in our DFT code (8 atoms): 26 s on 16 vCPUs (Intel Xeon).", "melt, quench and vibrations of the glass with PET-MAD, 6 runs (96 atoms): 1,826 to 2,094 s each on 4 vCPUs (AMD EPYC).", "r²SCAN relaxation of the glass in our DFT code, 6 runs (96 atoms): 164 to 780 s each on 16 vCPUs (AMD EPYC).", "levels of the glass in our DFT code, once with HSE06 and twice with dielectric-dependent PBE0, 6 runs (96 atoms): 174 to 640 s each on 16 vCPUs (AMD EPYC, Intel Xeon).", "melt and quench of the insulator on the channel with PET-MAD, 10 runs (219 atoms): 446 to 1,293 s each on 16 vCPUs (AMD EPYC, Intel Xeon).", "r²SCAN relaxation of the stack in our DFT code, 10 runs (219 atoms): 100 to 221 s each on 16 vCPUs (AMD EPYC, Intel Xeon)."]}